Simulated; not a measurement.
{"formula": "LuV2Al20", "space_group": "Fd-3m", "property": "plasma frequency and Fermi velocity", "method": {"name": "r²SCAN", "program": "The DFT code and BoltzTraP2 26.3.1", "known_error": "In our tests on 28 metals, its plasma frequencies missed the measured ones by 13% in the median and were mostly too high, most of all in the magnets Fe and FeSn, at 1.7 and 2.6 times the measured."}, "notes": ["BoltzTraP2 interpolated the bands from 511 irreducible k-points. The sums over the Fermi surface are at 300 K, without spin–orbit coupling. The plasma frequency is Drude's, unscreened. All electrons are taken to have one mean free path λ, which isn't calculated. Correlations that make electrons heavier are left out."], "structure": {"origin_choice": 2, "cell": {"a": 14.358}, "sites": [["Lu", "8a", 0.125, 0.125, 0.125], ["V", "16d", 0.5, 0.5, 0.5], ["Al", "16c", 0, 0, 0], ["Al", "48f", 0.4865, 0.125, 0.125], ["Al", "96g", 0.0592, 0.0592, 0.3249]], "relaxed_in": "r²SCAN", "starting_structure": "a measured one from the Crystallography Open Database"}, "values": {"plasma_frequency_eV": 2.67, "rms_fermi_velocity_1e5_m_per_s": 3.66, "resistivity_times_mean_free_path_1e-16_ohm_m2": 28.3}, "ground_state": {"method": "r²SCAN", "program": "dft", "energy_above_hull_meV_per_atom": 0, "magnetic_order": "none"}, "notes_on_the_results": {"notes": ["On their own k-mesh, these sums have 0.33 states per eV and atom at the Fermi level."]}, "run_times": {"this_property": ["r²SCAN single point with band energies, 11 runs (46 atoms, 4×4×4 k-mesh): from 11 s (bands at 10 k-points) to 1.8 min (bands at 320 k-points) on 16 vCPUs (AMD EPYC), summing to 11 min.", "BoltzTraP2, band interpolation and Boltzmann transport, 6 runs (46 atoms, 14 bands): from 3 s (10 irreducible k-points) to 13 s (511 irreducible k-points) on 4 vCPUs (AMD EPYC), summing to 33 s.", "Together these used 3.0 vCPU-hours."]}}